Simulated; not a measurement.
{"formula": "VAlB4", "space_group": "Immm", "property": "orbital make-up of the electronic states", "method": {"name": "r²SCAN, with Löwdin's projections of the states", "program": "our DFT code", "known_error": "In our tests on 61 crystals, our DFT code and VASP agreed within 0.05 eV on a centre and 1 point on a share nine times in ten, but another choice of orbitals often changes a share by 10 to 60% of itself, and typically moves a centre by 0.1 eV, or by 0.3 for an early metal's d and 0.7 for a metal's p."}, "notes": ["Our DFT code projects the states on free atoms' orbitals, made orthogonal by Löwdin's method, and our own script averages over energy, so counts and shares are approximate.", "A shell's centre is the mean energy of the middle 80% of its filled states, over all its element's atoms, and its marks are the means around their 10% and 90% points. Its count includes its share of the bonds, so a formally empty shell has one too.", "Energies are from the Fermi level, and states are counted down to −17 eV. A shell may have gaps between its marks, so its centre is a mean and needn't be a level. Weight in a distant band can pull a mark far out, and the centre too.", "Densities of states are of both spins, and are converged to about 5%, except beside narrow peaks and in dips. Those at the Fermi level are averaged over about 0.1 eV, so beside a steep edge they take in its tail.", "The rest of the states lies in shells that aren't named, such as most elements' outer s, or in no orbital, as between the atoms. Most metals' empty p shells aren't projected on, so their neighbours' counts and shares take in part of that weight.", "The remaining notes are on the crystal's structure and ground state.", "r²SCAN can give a metal moments that are too large, or that the real one lacks, and can choose the wrong order."], "structure": {"cell": {"a": 2.958, "b": 5.122, "c": 6.447}, "sites": [["V", "2a", 0, 0, 0], ["Al", "2c", 0.5, 0.5, 0], ["B", "8l", 0, 0.3348, 0.2485]], "relaxed_in": "r²SCAN", "starting_structure": "a calculated one from the Alexandria database"}, "values": {"filled_shells": {"V 3d": {"electrons_per_atom": 3.9, "centre_eV": -2.78, "lower_mark_eV": -7.4, "upper_mark_eV": -0.5}, "Al 3p": {"electrons_per_atom": 1.4, "centre_eV": -8.72, "lower_mark_eV": -14.0, "upper_mark_eV": -3.4}, "B 2p": {"electrons_per_atom": 2.7, "centre_eV": -5.85, "lower_mark_eV": -11.2, "upper_mark_eV": -2.3}}, "states_at_the_fermi_level_per_eV_per_atom": 0.21, "mean_states_per_eV_per_atom_in_ranges_from_the_fermi_level": {"−1.5 to 0 eV": 0.2, "−0.3 to 0 eV": 0.19, "0 to 0.3 eV": 0.23, "0 to 1.5 eV": 0.3}, "shares_at_the_fermi_level_percent": {"V 3d": 68, "B 2p": 25, "Al 3p": 2, "the rest": 5}, "states_at_the_fermi_level_per_eV_per_atom_of_its_element": {"V 3d": 0.87, "Al 3p": 0.024, "B 2p": 0.079}}, "ground_state": {"method": "r²SCAN", "program": "our DFT code", "energy_above_hull_meV_per_atom": 22, "magnetic_order": "antiferromagnetic"}, "notes_on_the_results": {"notes": ["Within 1.5 eV of the Fermi level the density of states, per eV and atom and averaged over about 0.1 eV, is highest (0.48) at +1.25 eV. Within 1.5 eV of the Fermi level it is lowest (0.18) at −0.90 eV."]}, "run_times": {"this_property": ["Our DFT code, r²SCAN single point with density of states (12 atoms, 567 k-points, 3,328-point k-mesh for the density of states, spin-polarised): 64 s on 16 vCPUs (AMD EPYC)."]}}